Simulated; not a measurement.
{"formula": "VNi4Ga3", "space_group": "P4/mmm", "property": "electric field gradients and quadrupole couplings", "method": {"name": "r²SCAN", "program": "our DFT code", "known_error": "In our tests on 74 crystals, none a known magnet or with a U, 83 quadrupole couplings lay typically 10% from the measured ones, but small ones can be far off, and in four salts with nearly degenerate d orbitals Fe's Mössbauer splittings were mostly 1.6 to 3 times too large."}, "notes": ["The gradients are for atoms at rest. Vzz is the tensor's principal value of largest size. A coupling is the size of eQVzz/h, for the isotope's tabulated quadrupole moment Q (Stone, IAEA, INDC(NDS)-0833, 2021). A site's number counts its element's sites in the structure's order.", "The gradients are those of the magnetic state, whose order, uneven filling of the orbitals or slight distortion can give a site a gradient or an asymmetry that the structure's symmetry forbids. Where it makes a site's atoms differ, the largest is given. An NQR line leaves out the hyperfine field of that order, which would split it.", "The remaining notes are on the crystal's structure and ground state.", "r²SCAN can give a metal moments that are too large, or that the real one lacks, and can choose the wrong order."], "caution": "Some of these results are doubtful; see the notes after them.", "values": {"sites": {"V": {"Vzz_1e21_V_per_m2": 1.86, "asymmetry": 0.0, "isotope": "51V", "quadrupole_coupling_size_MHz": 2.34, "highest_NQR_line_MHz": 0.502}, "Ni1": {"Vzz_1e21_V_per_m2": -2.08, "asymmetry": 0.0, "isotope": "61Ni", "quadrupole_coupling_size_MHz": 8.16, "highest_NQR_line_MHz": 4.08}, "Ni2": {"Vzz_1e21_V_per_m2": 0.77, "asymmetry": 0.0, "isotope": "61Ni", "quadrupole_coupling_size_MHz": 3.02, "highest_NQR_line_MHz": 1.51}, "Ga1": {"Vzz_1e21_V_per_m2": -0.06, "asymmetry": 0.0, "Vzz_axis": "along c", "isotope": "69Ga", "quadrupole_coupling_size_MHz": 0.234, "highest_NQR_line_MHz": 0.117}, "Ga2": {"Vzz_1e21_V_per_m2": -1.54, "asymmetry": 0.0, "Vzz_axis": "along c", "isotope": "69Ga", "quadrupole_coupling_size_MHz": 6.37, "highest_NQR_line_MHz": 3.18}}}, "structure": {"cell": {"a": 2.815, "c": 12.096}, "sites": [["V", "1a", 0, 0, 0], ["Ni", "2h", 0.5, 0.5, 0.1306], ["Ni", "2h", 0.5, 0.5, 0.3778], ["Ga", "1b", 0, 0, 0.5], ["Ga", "2g", 0, 0, 0.2521]], "relaxed_in": "r²SCAN", "starting_structure": "a calculated one from the Alexandria database"}, "ground_state": {"method": "r²SCAN", "program": "our DFT code", "energy_above_hull_meV_per_atom": 56, "magnetic_order": "antiferromagnetic", "kind_of_order_is_decided_in_this_method": false}, "notes_on_the_results": {"notes": ["By Löwdin's projections, Ga1's p orbital along the axis of Vzz holds 0.84 electrons, and the two across it 0.82 each on average; Ga2's p orbital along the axis of Vzz holds 0.93 electrons, and the two across it 0.82 each on average. These counts move charge from anions to cations, so they compare only between sites with like neighbours, and to about 0.03 electron. In our tests an imbalance of under 0.2 electron followed the gradient poorly.", "The gradient at Ni1 and Ni2 is less sure than the known error says. In our repeats of gradients over 0.3 × 10²¹ V/m² that passed our other checks, our DFT code's and VASP's sizes differed by over a quarter at 17 of 48 sites of Ni and 12 of 44 of Ir, against 4% of all others.", "At V, Ni1 and Ni2, a coarser mesh of k-points may change the gradient by up to a quarter, or by 0.04 × 10²¹ V/m² where it is small.", "The remaining notes are on the crystal's structure and ground state.", "The magnetic order is undecided, since the lowest states are too close to rank with confidence."]}, "run_times": {"this_property": ["Our DFT code, r²SCAN single point with electric field gradients, 2 runs (16 atoms, spin-polarised): 33 s (450 k-points) and 39 s (1,024 k-points) on 16 vCPUs (AMD EPYC).", "Our DFT code, r²SCAN single point (16 atoms, 450 k-points, spin-polarised): 61 s on 16 vCPUs (AMD EPYC).", "Together these used 35 vCPU-minutes."]}}